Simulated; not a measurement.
{"formula": "Y3ScSb2", "space_group": "Immm", "property": "a calculation that gave no result", "of": {"calculation": "magnetocrystalline anisotropy", "settings": {"functional": "r2SCAN", "self-consistent": false}}, "method": {"name": "magnetocrystalline anisotropy, for the crystal as relaxed in r²SCAN+rVV10", "program": "dft"}, "notes": ["The remaining notes are on the crystal's structure and ground state.", "r²SCAN+rVV10 can give a metal moments that are too large, or that the real one lacks, and can choose the wrong order."], "structure": {"cell": {"a": 4.342, "b": 4.444, "c": 16.683}, "sites": [["Y", "2a", 0, 0, 0], ["Y", "4j", 0.5, 0, 0.178], ["Sc", "2c", 0.5, 0.5, 0], ["Sb", "4j", 0.5, 0, 0.3655]], "relaxed_in": "r²SCAN+rVV10", "starting_structure": "a calculated one from the Alexandria database"}, "ground_state": {"method": "r²SCAN+rVV10", "program": "dft", "energy_above_hull_meV_per_atom": 32, "magnetic_order": "ferromagnetic"}, "notes_on_the_results": {"notes": ["The anisotropy is not settled, since the spins' response to spin–orbit coupling could not be solved."]}, "run_times": {"this_calculation": ["r²SCAN single point with force-theorem magnetic anisotropy, stopped by an error (6 atoms, 243 k-points, spin-polarised): 15 s on 16 vCPUs (AMD EPYC)."]}}